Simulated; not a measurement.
{"formula": "K2NaYCl6", "space_group": "P2_1/c", "property": "Bader charges", "method": {"name": "r²SCAN+rVV10, with Bader's analysis of the density", "program": "our DFT code", "known_error": "In our tests on over 100 crystals, our DFT code's and VASP's mean charges of an element differed by 0.01 e in the median, and by about 0.3 e at most, in perchlorates, where our DFT code's match a calculation with all the electrons."}, "notes": ["A Bader charge is not an oxidation state: in a salt it's usually smaller, and in an alloy it also counts how the atoms share the space.", "Our own script averages the atoms' charges, and gives any maximum of the density on a bond between two like atoms of a non-metal or metalloid to those atoms.", "The remaining notes are on the crystal's structure and ground state.", "The gap of a halide in r²SCAN+rVV10 is typically 25 to 35% too narrow, by our tests."], "caution": "The crystal's structure or ground state is in some doubt; see the notes after the results.", "structure": {"cell": {"a": 7.093, "b": 7.534, "c": 12.394, "beta": 124.11}, "sites": [["K", "4e", 0.2224, 0.0764, 0.7487], ["Na", "2a", 0, 0, 0], ["Y", "2d", 0.5, 0, 0.5], ["Cl", "4e", 0.147, 0.1896, 0.4497], ["Cl", "4e", 0.2637, 0.7049, 0.4479], ["Cl", "4e", 0.3572, 0.0272, 0.2542]], "relaxed_in": "r²SCAN+rVV10", "starting_structure": "a calculated one from the Alexandria database"}, "values": {"mean_charges_e": {"K": 0.87, "Na": 0.88, "Y": 2.18, "Cl": -0.8}, "mean_basin_volumes_Å3": {"K": 21.3, "Na": 8.9, "Y": 13.7, "Cl": 34.7}}, "ground_state": {"method": "r²SCAN+rVV10", "program": "our DFT code", "energy_above_hull_meV_per_atom": 12, "magnetic_order": "none"}, "notes_on_the_results": {"notes": ["The remaining notes are on the crystal's structure and ground state.", "Learned potentials relaxed some other structures of this formula and put them higher, and DFT didn't calculate them, so one may still be lower."]}, "run_times": {"this_property": ["Our DFT code, r²SCAN+rVV10 single point with Bader charges (20 atoms, 72 k-points): 18 s on 16 vCPUs (Intel Xeon)."]}}